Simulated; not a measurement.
{"formula": "FeOSe", "space_group": "P2_1/c", "property": "lattice thermal conductivity", "of": {"temperature_K": 300}, "method": {"name": "the phonons' Boltzmann equation with three-phonon, four-phonon and isotope scattering but none by electrons or spins, and wave-like tunnelling between branches, on forces from r²SCAN", "program": "The DFT code, phono3py 4.13 and FourPhonon 1.3, with our own scripts for the force constants", "known_error": "In our test of r²SCAN near 300 K on 7 crystals with such strongly damped phonons, it was typically a factor of 1.4 from the measured value, and mostly too low. None of those was a metal or a magnet, or held hydrogen."}, "notes": ["The crystal is taken as perfectly ordered, and any mixing of its elements on one kind of site, as in a solid solution, would usually lower the conductivity, and greatly if their masses differ widely.", "The conductivity is a mean over directions, for the perfect lattice as it is at 0 K, whether or not that survives to this temperature.", "The force constants were fitted to the forces in 118 randomly displaced supercells, without the long-range forces of Born charges, for which the crystal's gap in r²SCAN is too narrow.", "The forces are those of the antiferromagnetic state that was calculated, at 0 K. Heat that the spins carry is left out, and so is their scattering of phonons. That scattering would lower the lattice's part, above all where the spins are disordered. In our test at 300 K, MnF₂, MnO and MnTe, and NiO and Fe₂O₃ with a U, came out at 0.7 to 1.4 times their measured conductivities, but Cr₂O₃ at 3.4 times.", "The strongest bonds set the cubic forces' share, which says little of a loosely held atom.", "The carriers' medians are weighted by the heat that each mode carries, and that of the free path needn't be the product of the other two. These medians follow whichever modes still carry the heat, so more scattering can raise them.", "Branches are counted from the lowest at each wavevector.", "The phonons' mesh has 729 wavevectors, and a listed mode's share of the heat is that of all its equivalent wavevectors together. The modes nearest Γ also stand for the longer waves that the mesh misses, so their shares, and those of the lowest frequencies, depend on the mesh.", "Tunnelling between branches is in the conductivity, and is left out of the shares of the heat and of the medians.", "As calculated, the crystal has no gap, or one of under 0.1 eV. Heat that electrons carry, which is most of a good metal's, is left out, and so is their scattering of phonons.", "The heat capacity and the diffusivity too are the vibrations' alone.", "Wavevectors q are in the reciprocal axes of the conventional cell.", "The remaining notes are on the crystal's structure and ground state.", "r²SCAN can choose the wrong magnetic order, or give one to a crystal that really has none."], "caution": "Some of these results are doubtful; see the notes after them.", "structure": {"cell": {"a": 5.741, "b": 5.471, "c": 5.617, "beta": 104.6}, "sites": [["Fe", "4e", 0.206, 0.0194, 0.2331], ["O", "4e", 0.1501, 0.1094, 0.8492], ["Se", "4e", 0.3221, 0.5995, 0.1756]], "relaxed_in": "r²SCAN", "starting_structure": "a calculated one from the Alexandria database"}, "values": {"conductivity_W_per_m_K": 2.2, "conductivity_by_axis_W_per_m_K": {"a": 2.0, "b": 2.1, "c": 2.4}, "isotopically_pure_conductivity_W_per_m_K": 2.2, "conductivity_in_100_nm_grains_W_per_m_K": 1.7, "conductivity_by_axis_within_one_100_nm_grain_W_per_m_K": {"a": 1.5, "b": 1.8, "c": 2.0}, "frequency_below_which_heat_is_carried_in_100_nm_grains_cm-1": {"50%": 61, "90%": 156}, "percent_of_heat_by_the_lowest_three_branches_in_100_nm_grains": 69, "lattice_thermal_diffusivity_mm2_per_s": 0.82, "isochoric_heat_capacity_MJ_per_m3_K": 2.64, "heat_carriers": {"median_free_path_nm": 14, "median_speed_km_per_s": 2.5, "median_lifetime_ps": 5.4, "percent_of_heat_capacity_that_carries_half_the_heat": 0.73}, "frequency_below_which_heat_is_carried_cm-1": {"50%": 51, "90%": 138}, "percent_of_heat_by_frequency_cm-1": {"0 to 20": 15, "20 to 40": 22, "40 to 60": 23, "60 to 80": 15, "80 to 100": 9, "100 to 120": 4, "120 to 140": 3, "140 to 160": 3, "160 to 180": 2, "180 to 200": 2, "over 200": 3}, "percent_of_heat_by_branch": {"1": 32, "2": 26, "3": 19, "4": 4, "5": 2, "6": 2, "7 to 36": 15}, "modes_that_carry_the_most_heat": [{"branch": 1, "at": "q = (1/9, 0, 0)", "equivalent_wavevectors": 2, "frequency_cm-1": 18, "speed_km_per_s": 2.7, "lifetime_ps": 110, "percent_of_heat": 5.0}, {"branch": 2, "at": "q = (0, 0, 1/9)", "equivalent_wavevectors": 2, "frequency_cm-1": 18, "speed_km_per_s": 2.7, "lifetime_ps": 85, "percent_of_heat": 3.9}, {"branch": 2, "at": "q = (1/9, 0, 0)", "equivalent_wavevectors": 2, "frequency_cm-1": 18, "speed_km_per_s": 2.7, "lifetime_ps": 47, "percent_of_heat": 2.2}, {"branch": 3, "at": "q = (1/9, 0, −1/9)", "equivalent_wavevectors": 2, "frequency_cm-1": 47, "speed_km_per_s": 5.5, "lifetime_ps": 9.8, "percent_of_heat": 1.9}, {"branch": 3, "at": "q = (0, 0, 1/9)", "equivalent_wavevectors": 2, "frequency_cm-1": 36, "speed_km_per_s": 5.3, "lifetime_ps": 10, "percent_of_heat": 1.8}, {"branch": 1, "at": "q = (1/9, 1/9, 0)", "equivalent_wavevectors": 4, "frequency_cm-1": 24, "speed_km_per_s": 2.5, "lifetime_ps": 25, "percent_of_heat": 1.8}, {"branch": 1, "at": "q = (0, 1/9, 1/9)", "equivalent_wavevectors": 4, "frequency_cm-1": 26, "speed_km_per_s": 2.6, "lifetime_ps": 23, "percent_of_heat": 1.8}, {"branch": 3, "at": "q = (1/9, 1/9, 0)", "equivalent_wavevectors": 4, "frequency_cm-1": 48, "speed_km_per_s": 5.0, "lifetime_ps": 6.3, "percent_of_heat": 1.7}], "heat_capacity_weighted_anharmonic_linewidth_percent_of_frequency": 6.3, "cubic_forces_at_classical_thermal_displacements_percent_of_harmonic": 23, "four_phonon_percent_of_heat_carrying_phonons_scattering": 8, "tunnelling_percent_of_conductivity": 14}, "ground_state": {"method": "r²SCAN", "program": "dft", "energy_above_hull_meV_per_atom": 460, "magnetic_order": "antiferromagnetic"}, "notes_on_the_results": {"notes": ["The conductivity would be 7% higher without four-phonon scattering, and unchanged in the relaxation-time approximation.", "Our own correction for the longest sound waves, which phono3py's mesh samples poorly, gives 12% of the conductivity.", "The grains' walls are taken to scatter every phonon. The conductivity in grains includes 0.31 W/(m K) of tunnelling, which was calculated again with the walls' scattering added to the modes' widths. The values by axis within one grain include tunnelling.", "Tunnelling isn't calculated again for the mean values without four-phonon scattering and with one isotope of each element, but is held at 0.31 W/(m K).", "By the fitted force constants, the lowest optical mode at Γ is 75 cm⁻¹, with 62% of its kinetic energy on Se and 36% on Fe; and the lowest mode of the waves that double the cell, at q = (0, 1/2, 0), is 57 cm⁻¹, with 54% of its kinetic energy on Se and 41% on Fe. A mode can be low because its atoms are heavy, so these shares needn't show which atom is held most loosely.", "At 300 K its phonons are strongly damped. Heat then also shifts their frequencies, which is left out, and can change the value by a third or more.", "A separate calculation of its harmonic spectrum, by frozen waves, found no imaginary mode at its own wavevectors.", "The remaining notes are on the crystal's structure and ground state.", "Without a U, the gap in r²SCAN of a compound with moments on an open d shell can be several times too narrow."]}, "run_times": {"this_property": ["Drawing of randomly displaced supercells: 2 s on 4 vCPUs (AMD EPYC).", "r²SCAN single point, 122 runs (spin-polarised): from 34 s (36 atoms, 36 k-points) to 2.9 min (60 atoms, 72 k-points) on 16 vCPUs, summing to 2.7 h.", "phono3py and FourPhonon, phonon Boltzmann transport with three-phonon scattering and randomly sampled four-phonon processes, after a fit of force constants to given forces (12 atoms, 729 three-phonon q-points): 8.2 min on 16 vCPUs (AMD EPYC).", "Together these used 46 vCPU-hours."]}}